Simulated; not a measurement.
{"formula": "VCo5", "space_group": "Cmmm", "property": "optical response and colour of a metal", "method": {"name": "r²SCAN", "program": "dft", "known_error": "In our tests on 21 metals, its reflectance near 633 nm missed the measured one by 4 percentage points in the median, but by 19 to 28 in copper, TiN and AuAl₂, and in an earlier test by 38 in VN."}, "notes": ["The spectrum is that of independent particles, without local fields or spin–orbit coupling. The free electrons' damping isn't calculated, but taken as 0.1 eV. The transitions between bands are smeared by 0.1 eV, and their lifetimes, which would smooth peaks and dips, are left out.", "A reflectance is a flat surface's at normal incidence, and the colour is that of its mirror reflection in daylight. They and ε are means over polarisations. The film is free-standing and has that mean ε, and the sunlight is AM1.5G. The sphere is far smaller than the wavelength, and a value for a range is a mean over photon energy. The dip is the lowest clear local minimum from 390 to 750 nm, and its place is only rough.", "These are the figures of the magnetic order that is given, and can change much with that order. The plasma energy and colour can be far off if the moments are false.", "The lowest plasmon is taken as the first energy at which ε₁ rises through zero with an ε₂ under 2, or under 5 if that zero is sharp. The strongest peak of energy loss can lie far higher. Over 8 eV ε₁ often grazes zero, so the plasmon can be many eV wide, and another zero could have counted. Its energy hasn't been tested against measurement.", "The remaining notes are on the crystal's structure and ground state.", "r²SCAN puts the magnetic metals Cr, Fe and Co too low in energy beside many of their compounds, so one that has been made can seem unstable, most of all where that element is among its competing phases.", "r²SCAN can give a metal moments that are too large, or that the real one lacks, and can choose the wrong order."], "structure": {"cell": {"a": 3.508, "b": 10.745, "c": 3.515}, "sites": [["V", "2a", 0, 0, 0], ["Co", "2c", 0.5, 0, 0.5], ["Co", "4i", 0, 0.3319, 0], ["Co", "4j", 0, 0.1697, 0.5]], "relaxed_in": "r²SCAN", "starting_structure": "a calculated one from the Alexandria database"}, "values": {"unscreened_plasma_energy_of_free_electrons_eV": 4.63, "least_unscreened_plasma_energy_over_polarisations_eV": 4.22, "polarisation_of_plasmon_and_onset": "along c", "lowest_plasmon_eV": 12.6, "interband_onset_eV": null, "reflectance_percent": {"450 nm": 59, "550 nm": 59, "633 nm": 61, "650 nm": 61}, "permittivity_at_633_nm": {"ε1": -0.24, "ε2": 31}, "dip_in_reflectance": {"wavelength_nm": 550, "reflectance_percent": 59}, "interband_ε2": {"0.5 eV": 81, "0.75 eV": 53, "1 eV": 44, "1.25 eV": 40, "1.5 eV": 37, "2 eV": 31, "3 eV": 29, "5 eV": 5.3}, "plasmonic_quality_−ε1/ε2_at_633_nm": 0.01, "colour_CIELAB": {"L*": 82, "a*": 1, "b*": -1, "C*": 1}, "sunlight_absorbed_by_an_opaque_piece_percent": 35, "daylight_through_a_10_nm_film_percent": 14, "width_of_hyperbolic_range_eV": 0.0, "absorption_of_a_small_sphere_in_water_um2_per_um3": {"400 to 700 nm": 8.9, "700 to 1350 nm": 3.7}, "mean_interband_ε2_from_800_to_2500_nm": 48}, "ground_state": {"method": "r²SCAN", "program": "dft", "energy_above_hull_meV_per_atom": 55, "magnetic_order": "ferrimagnetic"}, "notes_on_the_results": {"notes": ["The free electrons' plasma energy is 4.63 eV (4.6 along a, 4.2 along b and 5.0 along c). The plasmon is given for light polarised along c, where the crystal conducts best. That polarisation's ε₁ first rises through zero at 1.83 eV, but with an ε₂ of 28 that is too damped to count as a plasmon. The lowest zero that is sharp, or has little loss, is the plasmon at 12.60 eV.", "Up to 8 eV, the mean ε₂ of the transitions between bands has a local peak of 5.4 at 7.4 eV. For light polarised along c, the ε₂ of the transitions between bands is already over 1 at 0.3 eV, the lowest energy that is looked at, so no onset is given. A clear window, in which it stays under 1 just above the plasmon, is looked for only where the plasmon lies under 5 eV.", "At 633 nm, by axis, ε is −3.4 + 31i along a, 1.6 + 36i along b and 1.1 + 28i along c. Depending on the polarisation, it reflects 62% along a, 62% along b and 58% along c, a contrast of 4 points.", "The absorption of a small sphere of it in water has no strong, clear peak between 0.5 and 5 eV, but rises to 82 μm² per μm³ by 5 eV. The sphere's plasmon needs ε₁ near −3.5 and a small ε₂.", "From 1.07 eV to 2.49 eV, ε₁ is negative for one polarisation and positive for another, and that is the widest of several such stretches. But to count as hyperbolic it has to be larger in size than ε₂ in both, and no such range is 0.05 eV wide. Within that stretch it comes nearest at 1.43 eV, where ε is −3.4 + 41i along a, 6.1 + 41i along b and −5.5 + 38i along c."]}, "run_times": {"this_property": ["r²SCAN single point with independent-particle optics (6 atoms, 1,344 k-points, 672-point k-mesh for the optics, 106 bands, k·p interpolation between the k-points, spin-polarised): 2.5 min on 4 vCPUs (AMD EPYC)."]}}